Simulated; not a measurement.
{"formula": "GdB6", "space_group": "Pm-3m", "property": "the band gap in LAK, TASK, mTASK or HLE17, semilocal stand-ins for a hybrid", "method": {"name": "a meta-GGA made for gaps, starting from the crystal as relaxed in r²SCAN", "program": "VASP 6.6.1", "settings": {"functional": "LAK"}, "run_in": "LAK", "in_general": "Each meta-GGA is self-consistent on the ground state's structure and magnetic order, without spin–orbit coupling. In our tests against measured gaps, mean errors for s–p semiconductors and wide-gap insulators were: TASK +0.1 and −0.5 eV, mTASK +0.4 and +0.5, LAK −0.2 and −2.4, HLE17 −0.3 and −1.7, and r²SCAN −0.6 and −2.5. All were low for oxides with empty d shells, and TASK averaged −0.7 in oxides and fluorides. VASP gives the levels, and our own scripts find the band edges. Any check in GPAW calls Libxc through a wrapper of our own for LAK and HLE17, and makes some of its PAW files afresh.", "caveats": ["In an insulator, potentials of this kind put the f levels of Gd too near the Fermi level. So a real gap that involves them usually comes out too small, and is often missing where the shell holds electrons."]}, "notes": ["In an insulator, potentials of this kind put the f levels of Gd too near the Fermi level. So a real gap that involves them usually comes out too small, and is often missing where the shell holds electrons."], "values": {"band_gap_in_LAK_in_eV": 0, "excess_of_the_least_direct_gap_over_the_band_gap_in_LAK_in_eV": null}, "structure": {"cell": {"a": 4.1}, "sites": [["Gd", "1a", 0, 0, 0], ["B", "6f", 0.1991, 0.5, 0.5]], "relaxed_in": "r²SCAN", "starting_structure": "a measured one from the Crystallography Open Database"}, "notes_on_the_results": {"notes": ["Band gap in LAK, by VASP, on the structure and in the magnetic order that r²SCAN gave: none, so it is a metal. It keeps the ground state's symmetry and order of moments, so a gapped state with the orbitals or the charges ordered otherwise would be missed.", "Band gap in r²SCAN itself, by our DFT code in the ground state: none, so it is a metal.", "Moments within atomic spheres in LAK: Gd 7.00 μB (r²SCAN has 6.97)."]}, "run_times": {"this_calculation": ["VASP, LAK ground state and band-edge search, including its r²SCAN start (14 atoms, 160 k-points, spin-polarised): 12 min on 16 vCPUs (Intel Xeon)."]}}